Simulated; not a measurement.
{"formula": "Ca2NiCu", "space_group": "P2_1/m", "property": "relaxed structure and formation energy", "method": {"name": "r²SCAN", "program": "dft", "known_error": "On alloys and other crystals with few anions or none in our tests, it missed measured formation enthalpies by 0.05 eV per atom and volumes by 1.5% on average. Its competing phases and elements may have used any of our builds. Put on one zero, their energies agreed within 0.13 meV per atom in nine of ten, but about one magnetic run in fifty ended in another state."}, "notes": ["A learned potential took the relaxation's first steps, and DFT finished it. No distortion of lower symmetry was looked for, except any that an order of spins or orbitals brings, so the crystal may be unstable against one.", "The hull is built from a list of measured and predicted phases of these elements, in the same method. Most of those were relaxed by a learned potential and then loosely by DFT, which in a few left the potential's cell as it was.", "In our tests the cohesive energies of 22 transition metals missed by 0.4 eV per atom on average, and a compound carries its elements' errors in proportion.", "The states at the Fermi level are averaged over about 0.1 eV.", "A label such as Ca1 counts that element's sites, in the structure's order.", "The formation energy is relative to fcc Ca, ferromagnetic fcc Ni and fcc Cu.", "Our list of phases has no other structure of this formula, so none was compared."], "values": {"formation_energy_eV_per_atom": -0.084, "energy_above_hull_meV_per_atom": 27, "cohesive_energy_eV_per_atom": 3.26, "band_gap_eV": 0.0, "states_at_fermi_level_per_eV_per_atom": 0.42, "unenhanced_sommerfeld_coefficient_mJ_per_K2_per_mol_of_atoms": 0.99, "density_g_per_cm3": 3.74, "volume_Å3_per_atom": 22.48, "magnetic_order": "none", "dimensions_of_bonding": 3, "is_polar": false, "nearest_neighbours_Å": {"Ni–Cu": 2.36, "Ca–Cu": 2.94}, "neighbours": {"Ca1": "4 Cu (1 at 2.94, 2 at 3.06 and 1 at 3.20 Å), 3 Ni (1 at 2.95 and 2 at 3.02 Å) and 6 Ca (2 at 3.62, 2 at 3.71 and 2 at 3.78 Å)", "Ca2": "3 Cu (1 at 2.95 and 2 at 3.06 Å), 4 Ni (1 at 2.96, 2 at 3.03 and 1 at 3.25 Å) and 6 Ca (4 at 3.66 and 2 at 3.71 Å)", "Ni": "2 Cu at 2.36 Å (119° apart) and 7 Ca at 2.95 to 3.25 Å", "Cu": "2 Ni at 2.36 Å (119° apart) and 7 Ca at 2.94 to 3.20 Å"}, "lowest_mixture_of_other_formulas": [{"formula": "CaCu", "space_group": "P2_1/m", "share_of_atoms": 0.5, "formation_energy_eV_per_atom": -0.108, "structure_is_from": "the Materials Project"}, {"formula": "CaNi", "space_group": "R-3m", "share_of_atoms": 0.5, "formation_energy_eV_per_atom": -0.114, "structure_is_from": "Alexandria"}], "energy_above_that_mixture_meV_per_atom": 27}, "structure": {"cell": {"a": 5.72, "b": 4.079, "c": 8.173, "beta": 109.43}, "sites": [["Ca", "2e", 0.2049, 0.25, 0.4244], ["Ca", "2e", 0.7185, 0.25, 0.934], ["Ni", "2e", 0.1714, 0.25, 0.7763], ["Cu", "2e", 0.6606, 0.25, 0.2796]], "relaxed_in": "r²SCAN", "before_relaxation": {"source": "a calculated one from the Alexandria database", "space_group": "P2_1/m", "cell": {"a": 5.725, "b": 4.183, "c": 8.114, "beta": 110.5}, "sites": [["Ca", "2e", 0.2052, 0.25, 0.4254], ["Ca", "2e", 0.7193, 0.25, 0.9332], ["Ni", "2e", 0.1663, 0.25, 0.7785], ["Cu", "2e", 0.6575, 0.25, 0.2803]]}}, "notes_on_the_results": {"notes": ["The relaxed crystal is itself among the listed phases, one from Alexandria.", "No lower state came from starting with parallel or opposed spins."]}, "run_times": {"relaxation_and_ground_state": ["The learned potential PET-OMat, first guess at the structure, which DFT may not use (8 atoms): 13 s on 4 vCPUs (AMD EPYC).", "r²SCAN single point, 10 runs (8 atoms): from 13 s (200 k-points, light settings) to 47 s (200 k-points, spin-polarised, light settings) on 4 vCPUs (AMD EPYC), summing to 3.6 min.", "r²SCAN single point, 5 runs: from 14 s (8 atoms, 528 k-points) to 24 s (16 atoms, 105 k-points, spin-polarised, light settings) on 16 vCPUs (AMD EPYC), summing to 92 s.", "r²SCAN relaxation, 2 runs (8 atoms): 12 s (240 k-points, 5 steps) and 19 s (528 k-points, 4 steps) on 16 vCPUs (AMD EPYC).", "r²SCAN single point with band energies (8 atoms, 240 k-points, bands at 344 k-points): 16 s on 16 vCPUs (AMD EPYC).", "Together these used 52 vCPU-minutes."]}}